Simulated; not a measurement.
{"formula": "Tl2BaCeSe4", "space_group": "P2/m", "property": "effective masses", "method": {"name": "r²SCAN+rVV10 without spin–orbit coupling or phonons, as the bare bands' conductivity masses, averaged over each edge's carriers at 300 K", "program": "The DFT code and BoltzTraP2 26.3.1"}, "notes": ["A carrier's mass is the harmonic mean over directions.", "The distance to the next band is the least at one k-point, among the states within 0.1 eV of the edge.", "Spin–orbit coupling on its heavy atoms can change the masses markedly.", "Values are capped at 50 mₑ. A heavier mass is only rough, and the interpolation's noise can make it far too light.", "Coordinates of k are in the reciprocal axes of the conventional cell.", "The remaining notes are on the crystal's structure and ground state.", "r²SCAN leaves the 4f electron of trivalent Ce at the Fermi level, which can make an insulator a metal. A partly filled 4f shell has several states in r²SCAN, and a calculation can end in one that is up to 0.1 eV per atom above the lowest.", "The ground state's two gaps alone don't show whether spin–orbit coupling has inverted the bands.", "With spin–orbit coupling a gap in r²SCAN+rVV10 is usually too narrow, unless the bands are inverted, so it needn't be nearer the real one than the gap without."], "caution": "Some of these results are doubtful; see the notes after them.", "structure": {"cell": {"a": 7.785, "b": 4.412, "c": 7.905, "beta": 108.72}, "sites": [["Tl", "1a", 0, 0, 0], ["Tl", "1e", 0.5, 0.5, 0], ["Ba", "1f", 0, 0.5, 0.5], ["Ce", "1g", 0.5, 0, 0.5], ["Se", "2m", 0.2782, 0, 0.7206], ["Se", "2n", 0.289, 0.5, 0.2867]], "relaxed_in": "r²SCAN+rVV10", "starting_structure": "a calculated one from the Alexandria database"}, "values": {"electron_mass_mₑ": 12, "electron_masses_by_direction_mₑ": {"along b": 5.1, "along [101]": 18, "along [10−1]": "over 50"}, "electron_density_of_states_mass_mₑ": 12, "effective_density_of_conduction_states_at_300_K_per_cm3": 1e+21, "conduction_bottom_at": "zone-boundary point k = (0, 0.5, 0)", "distance_to_the_next_conduction_band_eV": 0.01, "hole_mass_mₑ": 0.71, "hole_masses_by_direction_mₑ": {"normal to the ab plane": 0.48, "along b": 0.67, "along a": 1.5}, "hole_density_of_states_mass_mₑ": 0.78, "effective_density_of_valence_states_at_300_K_per_cm3": 1.7e+19, "valence_top_at": "zone-boundary point k = (0, 0, 0.5)", "distance_to_the_next_valence_band_eV": 0.72}, "ground_state": {"method": "r²SCAN+rVV10", "program": "dft", "energy_above_hull_meV_per_atom": 53, "magnetic_order": "none"}, "notes_on_the_results": {"notes": ["Electrons, whose edge lies at the zone-boundary point k = (0, 0.5, 0): 5.08 mₑ along b, 17.9 along [101] and 760 along [10−1], with a harmonic mean of 11.8. Their density-of-states mass, with all bands and valleys, is 11.7 mₑ. At the edge's own wavevector, the next band lies 0.07 eV higher. Among the states within 0.1 eV of the edge, that vertical distance falls to about 0.01 eV.", "The gap of these bands, 0.21 eV, is well under HSE06's with spin–orbit coupling, 0.59, so their edges may be other states than the real ones, or have other shapes.", "The conduction band may be cerium's 4f, which r²SCAN misplaces.", "The remaining notes are on the crystal's structure and ground state.", "In r²SCAN+rVV10, a gap as narrow as this crystal's is often half the real one, or less.", "Its Ce comes out tetravalent, with no moment, which is doubtful in a compound without N, O, F or Cl: in our tests Ce was trivalent in all 30 such compounds that had a gap and a measured structure, though most of their formulas ask for that. So the real crystal, if it exists, may have moments on Ce, and then a narrower gap or none, whatever the method's usual error."], "on_the_method": {"known_error": "We have no test on bands as narrow as its electrons', whose masses depend strongly on the functional, and whose real carriers often hop as small polarons."}}, "run_times": {"this_property": ["r²SCAN+rVV10 single point with band energies, 5 runs (8 atoms, 100 k-points): from 9 s (bands at 320 k-points) to 28 s (bands at 299 k-points) on 16 vCPUs, summing to 91 s.", "BoltzTraP2, band interpolation and Boltzmann transport (8 atoms, 8 bands, 590 irreducible k-points): 6 s on 4 vCPUs (Intel Xeon).", "Together these used 25 vCPU-minutes."]}}